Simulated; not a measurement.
{"material": "amorphous Ti₀.₆Ga₀.₄O₁.₃₁N₀.₃₃ on 4H-SiC", "family": "amorphous insulators on GaN and silicon carbide", "design": {"channel": "4H-SiC", "host": "Ti", "guest": "Ga", "share": 0.4, "nitrogen": 0.2}, "what": "one cell of amorphous Ti₀.₆Ga₀.₄O₁.₃₁N₀.₃₃", "formula": "Ga17Ti26N15O55", "method": "Quenched from the melt with the learned potential PET-MAD, which also gave the vibrations, and relaxed with its cell in r²SCAN (our DFT code). The gap with vibrations is from one snapshot, so its difference from the gap at rest is noisy. A gap is at Γ. It passes over one filled level for every 20 anions, and up to as many empty ones that are spread over fewer than ten atoms. The optical permittivity is from r²SCAN in VASP.", "check_against_measurements": {"summary": "Barriers for holes were compared with 18 photoemission values from three groups, mostly of simple oxides on GaN. A change of insulator within one group's values was 0.63 eV off, against 1.03 eV for predicting no change, but among the metal oxides alone it was hardly better than predicting no change. Barriers for electrons failed the same check (1.6 eV off, no better than no change), and oxynitrides, the interface's own dipole and the other properties are unchecked.", "properties": {"barrier for holes": {"bar": "missed, with an error in a change of 0.63 eV, where 0.5 was allowed and predicting no change gives 1.03", "least_change_taken_as_resolved": "0.65 eV"}}, "failed": {"barrier for electrons": "an error in a change of 1.63 eV, against a bar of 0.50 and 1.60 for predicting no change"}}, "known_limit": "Against 12 measured cases on GaN and SiC, ten of this method's conduction edges were within about 0.8 eV, as often high as low. MgO's was about 3 eV too low, and that of an oxide of Al and Ti 1.5 eV too high. So a change in the barrier for electrons between insulators was no better than predicting none.", "caveats": ["By our own rule, a cell is partly crystallised if its cations' strongest Bragg peak is over half a perfect crystal's. Glassy ones have 0.15 to 0.4 of it, and some lie between.", "The hybrid's gaps of these glasses can miss those of real films by about 2 eV either way. Silica's is 9.9 eV against a measured 8.9 (Afanas'ev and Stesmans, 2000), and MgO's barriers on GaN are 2.3 eV for holes and 0.1 for electrons, against a measured 1.2 and 2.8 (Supardan and colleagues, 2019)."], "quench_ps": 14.7, "partly_crystallised": false, "density_g_cm3": 4.119, "optical_permittivity_zz": 4.909, "gap_ev": {"r2scan": 2.764, "hse06": 3.841, "dielectric_dependent_pbe0": 4.19, "dielectric_dependent_pbe0_with_vibrations": 4.007}, "cations": {"Ga": {"anions_around": 4.353, "median_bond_angstrom": 1.897}, "Ti": {"anions_around": 5.308, "median_bond_angstrom": 1.942}}, "largest_force_left_ev_angstrom": 0.043, "structure_from_learned_potential": {"lattice_angstrom": [[11.226, 0.0, 0.0], [0.0, 11.226, 0.0], [0.0, 0.0, 11.226]], "sites_fractional": [["O", 0.5709, 0.4581, 0.9121], ["O", 0.7779, 0.6632, 0.3307], ["O", 0.3568, 0.341, 0.9495], ["O", 0.6659, 0.6357, 0.6867], ["Ti", 0.5259, 0.9807, 0.7773], ["Ti", 0.6708, 0.7989, 0.3543], ["Ga", 0.377, 0.1057, 0.5342], ["Ti", 0.7314, 0.36, 0.5079], ["O", 0.453, 0.4916, 0.138], ["O", 0.7577, 0.1594, 0.2365], ["N", 0.9365, 0.4633, 0.2054], ["Ti", 0.8509, 0.3076, 0.1733], ["O", 0.0745, 0.8584, 0.597], ["N", 0.6724, 0.5997, 0.0808], ["O", 0.3931, 0.2779, 0.2422], ["Ti", 0.0344, 0.1798, 0.7819], ["Ga", 0.068, 0.4837, 0.4539], ["O", 0.8321, 0.0006, 0.0203], ["O", 0.0106, 0.7827, 0.922], ["Ga", 0.4094, 0.4941, 0.8796], ["O", 0.5258, 0.849, 0.469], ["Ga", 0.8697, 0.6583, 0.4773], ["O", 0.6665, 0.0342, 0.8411], ["Ti", 0.8234, 0.0226, 0.8575], ["O", 0.8804, 0.9693, 0.2593], ["O", 0.0051, 0.0602, 0.4261], ["Ga", 0.9047, 0.5203, 0.6931], ["O", 0.2988, 0.6068, 0.9378], ["O", 0.464, 0.0784, 0.1112], ["O", 0.5159, 0.0627, 0.6182], ["O", 0.1284, 0.6714, 0.7695], ["N", 0.6476, 0.8718, 0.1499], ["O", 0.8652, 0.7387, 0.1251], ["Ga", 0.4045, 0.8057, 0.365], ["O", 0.0824, 0.0352, 0.835], ["N", 0.4003, 0.2722, 0.558], ["N", 0.054, 0.5184, 0.9728], ["O", 0.6316, 0.278, 0.41], ["O", 0.4479, 0.11, 0.3855], ["Ti", 0.7596, 0.0119, 0.1667], ["Ti", 0.3313, 0.4382, 0.236], ["Ti", 0.4987, 0.2806, 0.6951], ["O", 0.5729, 0.2632, 0.0327], ["Ti", 0.1406, 0.6592, 0.932], ["O", 0.2696, 0.1291, 0.9937], ["O", 0.2518, 0.7835, 0.4149], ["O", 0.8743, 0.1617, 0.798], ["O", 0.4076, 0.8487, 0.739], ["Ti", 0.9493, 0.4065, 0.9077], ["O", 0.0264, 0.6381, 0.4074], ["Ti", 0.4456, 0.1947, 0.9794], ["Ga", 0.6073, 0.4205, 0.0725], ["Ti", 0.0822, 0.5151, 0.1442], ["O", 0.6489, 0.3205, 0.6475], ["N", 0.7262, 0.7468, 0.877], ["O", 0.2542, 0.0094, 0.5283], ["O", 0.2154, 0.5546, 0.2762], ["Ti", 0.1384, 0.9212, 0.4688], ["Ga", 0.1429, 0.7122, 0.303], ["O", 0.7104, 0.4014, 0.2019], ["Ti", 0.3431, 0.4585, 0.5649], ["Ti", 0.4737, 0.2821, 0.3907], ["O", 0.3919, 0.9139, 0.2409], ["Ga", 0.7259, 0.7608, 0.0411], ["O", 0.8922, 0.4821, 0.5272], ["N", 0.485, 0.6513, 0.8214], ["O", 0.8588, 0.245, 0.4531], ["Ti", 0.5074, 0.7216, 0.6766], ["O", 0.8525, 0.319, 0.0159], ["N", 0.5241, 0.6906, 0.3142], ["N", 0.1892, 0.3705, 0.1451], ["Ti", 0.0559, 0.0343, 0.2414], ["Ga", 0.209, 0.2861, 0.0029], ["O", 0.9869, 0.3905, 0.7476], ["O", 0.1963, 0.503, 0.5653], ["Ga", 0.1785, 0.9948, 0.9589], ["O", 0.0756, 0.9671, 0.0875], ["N", 0.1994, 0.1067, 0.2638], ["O", 0.4741, 0.927, 0.9334], ["O", 0.7535, 0.7947, 0.4995], ["Ti", 0.0025, 0.8098, 0.0822], ["Ga", 0.0246, 0.2194, 0.4915], ["Ti", 0.3874, 0.7751, 0.9002], ["Ga", 0.5263, 0.5647, 0.4257], ["Ga", 0.1298, 0.2643, 0.2621], ["Ga", 0.5259, 0.6414, 0.154], ["O", 0.8783, 0.8995, 0.7582], ["O", 0.0859, 0.1858, 0.6345], ["N", 0.6223, 0.8726, 0.6817], ["Ti", 0.8282, 0.0832, 0.3971], ["Ga", 0.3618, 0.0889, 0.2449], ["O", 0.4103, 0.4206, 0.7253], ["N", 0.4078, 0.4452, 0.3983], ["Ti", 0.6639, 0.5895, 0.8503], ["N", 0.9078, 0.6851, 0.6559], ["N", 0.1095, 0.6945, 0.1284], ["O", 0.773, 0.05, 0.5463], ["O", 0.8127, 0.5027, 0.837], ["Ga", 0.7998, 0.5654, 0.1958], ["Ti", 0.7614, 0.7798, 0.7176], ["O", 0.6674, 0.501, 0.4721], ["O", 0.6843, 0.9728, 0.3628], ["O", 0.4395, 0.61, 0.5664], ["Ti", 0.0196, 0.7869, 0.7334], ["O", 0.0746, 0.2762, 0.9152], ["O", 0.2397, 0.8419, 0.9316], ["Ti", 0.6331, 0.9658, 0.538], ["Ti", 0.4923, 0.9112, 0.1047], ["O", 0.443, 0.7523, 0.0641], ["O", 0.4695, 0.1604, 0.8158], ["O", 0.081, 0.8757, 0.3114], ["O", 0.9828, 0.1944, 0.2103], ["N", 0.1118, 0.3319, 0.4101]]}, "structure_after_r2scan": {"lattice_angstrom": [[11.319, 0.274, 0.089], [0.274, 11.005, 0.062], [0.089, 0.062, 11.401]], "sites_fractional": [["O", 0.5755, 0.4559, 0.9164], ["O", 0.7779, 0.6635, 0.3264], ["O", 0.36, 0.3391, 0.9509], ["O", 0.6718, 0.6337, 0.6952], ["Ti", 0.5275, 0.9814, 0.7781], ["Ti", 0.6669, 0.7974, 0.3471], ["Ga", 0.373, 0.1019, 0.5366], ["Ti", 0.7207, 0.3456, 0.507], ["O", 0.4558, 0.4873, 0.1413], ["O", 0.7598, 0.1575, 0.2383], ["N", 0.937, 0.4644, 0.1953], ["Ti", 0.8523, 0.3121, 0.1714], ["O", 0.0701, 0.8604, 0.5939], ["N", 0.6722, 0.5971, 0.0777], ["O", 0.3876, 0.2759, 0.2506], ["Ti", 0.0278, 0.1888, 0.7817], ["Ga", 0.0684, 0.4862, 0.4591], ["O", 0.8285, 0.9879, 0.0234], ["O", 0.0108, 0.7918, 0.9181], ["Ga", 0.4147, 0.4896, 0.8779], ["O", 0.5262, 0.857, 0.4607], ["Ga", 0.8697, 0.662, 0.4778], ["O", 0.6666, 0.0323, 0.841], ["Ti", 0.8212, 0.0243, 0.8627], ["O", 0.8875, 0.9632, 0.2538], ["O", 0.0036, 0.0601, 0.4215], ["Ga", 0.908, 0.5185, 0.6947], ["O", 0.3034, 0.6072, 0.9377], ["O", 0.464, 0.0811, 0.117], ["O", 0.5151, 0.0663, 0.6188], ["O", 0.1344, 0.6771, 0.7688], ["N", 0.6452, 0.8688, 0.1567], ["O", 0.8632, 0.7314, 0.1142], ["Ga", 0.4041, 0.806, 0.3669], ["O", 0.087, 0.0415, 0.8341], ["N", 0.3925, 0.2731, 0.5574], ["N", 0.0602, 0.5245, 0.9714], ["O", 0.6237, 0.2708, 0.411], ["O", 0.4425, 0.1042, 0.3893], ["Ti", 0.7592, 0.0071, 0.1724], ["Ti", 0.3313, 0.4391, 0.2345], ["Ti", 0.4966, 0.2691, 0.6898], ["O", 0.5751, 0.2545, 0.0284], ["Ti", 0.1473, 0.6661, 0.928], ["O", 0.2738, 0.1259, 0.9923], ["O", 0.2539, 0.7799, 0.4167], ["O", 0.871, 0.1666, 0.8095], ["O", 0.4133, 0.8541, 0.745], ["Ti", 0.9543, 0.4109, 0.9177], ["O", 0.0249, 0.6442, 0.4059], ["Ti", 0.4491, 0.1887, 0.9793], ["Ga", 0.6104, 0.4116, 0.0724], ["Ti", 0.0807, 0.5214, 0.1388], ["O", 0.6449, 0.3091, 0.6488], ["N", 0.7222, 0.7497, 0.8804], ["O", 0.2507, 0.0099, 0.5298], ["O", 0.2123, 0.5572, 0.2723], ["Ti", 0.1412, 0.9208, 0.4693], ["Ga", 0.1419, 0.715, 0.3011], ["O", 0.7077, 0.3959, 0.2019], ["Ti", 0.3449, 0.4602, 0.5663], ["Ti", 0.4666, 0.2796, 0.3958], ["O", 0.3901, 0.9123, 0.2405], ["Ga", 0.7206, 0.7629, 0.0406], ["O", 0.9017, 0.4887, 0.5314], ["N", 0.4867, 0.6485, 0.8228], ["O", 0.854, 0.2475, 0.4467], ["Ti", 0.5131, 0.7179, 0.679], ["O", 0.8526, 0.3199, 0.0158], ["N", 0.5251, 0.6879, 0.3139], ["N", 0.1923, 0.3734, 0.1438], ["Ti", 0.0608, 0.0355, 0.2389], ["Ga", 0.2115, 0.2869, 0.0033], ["O", 0.9913, 0.3864, 0.7563], ["O", 0.1968, 0.5018, 0.5646], ["Ga", 0.1779, 0.9993, 0.9589], ["O", 0.0753, 0.9702, 0.0859], ["N", 0.1989, 0.1081, 0.2598], ["O", 0.4753, 0.9314, 0.9366], ["O", 0.7499, 0.7938, 0.4934], ["Ti", 0.993, 0.8175, 0.074], ["Ga", 0.0185, 0.2198, 0.4863], ["Ti", 0.392, 0.7789, 0.9027], ["Ga", 0.5274, 0.5621, 0.4267], ["Ga", 0.1272, 0.2705, 0.2601], ["Ga", 0.5266, 0.6366, 0.1566], ["O", 0.8741, 0.9037, 0.7581], ["O", 0.0643, 0.1819, 0.6316], ["N", 0.6232, 0.8709, 0.6774], ["Ti", 0.829, 0.0809, 0.39], ["Ga", 0.3607, 0.0902, 0.2492], ["O", 0.4129, 0.4168, 0.7256], ["N", 0.4072, 0.4499, 0.3995], ["Ti", 0.6669, 0.5876, 0.8585], ["N", 0.9088, 0.6878, 0.6605], ["N", 0.1039, 0.7025, 0.1277], ["O", 0.7678, 0.0507, 0.5368], ["O", 0.8183, 0.505, 0.8403], ["Ga", 0.8023, 0.5734, 0.1882], ["Ti", 0.7621, 0.78, 0.7257], ["O", 0.6699, 0.4964, 0.473], ["O", 0.6905, 0.9716, 0.3545], ["O", 0.446, 0.6116, 0.5697], ["Ti", 0.018, 0.7907, 0.7298], ["O", 0.0761, 0.2762, 0.9218], ["O", 0.2405, 0.8406, 0.9326], ["Ti", 0.6367, 0.9596, 0.5342], ["Ti", 0.4906, 0.911, 0.1066], ["O", 0.4459, 0.7516, 0.0643], ["O", 0.4669, 0.1576, 0.8147], ["O", 0.0898, 0.88, 0.3138], ["O", 0.983, 0.199, 0.2117], ["N", 0.1065, 0.3317, 0.4084]]}, "run_times": ["r²SCAN and HSE06 on the channel's crystal in our DFT code (8 atoms): 8 s on 16 vCPUs (Intel Xeon).", "melt, quench and vibrations of the glass with PET-MAD, 6 runs (113 atoms): 3,117 to 3,287 s each on 4 vCPUs (AMD EPYC).", "r²SCAN relaxation of the glass in our DFT code, 6 runs (113 atoms): 217 to 838 s each on 16 vCPUs (AMD EPYC, Intel Xeon).", "levels of the glass in our DFT code, once with HSE06 and twice with dielectric-dependent PBE0, 6 runs (113 atoms): 338 to 875 s each on 16 vCPUs (AMD EPYC, Intel Xeon).", "melt and quench of the insulator on the channel with PET-MAD, 10 runs (284 atoms): 947 to 1,923 s each on 16 vCPUs (AMD EPYC).", "r²SCAN relaxation of the stack in our DFT code, 10 runs (380 atoms): 244 to 618 s each on 16 vCPUs (Intel Xeon)."]}